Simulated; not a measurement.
{"material": "amorphous Al₅₁Ge₂₈Zr₂₁ oxide", "family": "optical oxide films and glasses", "design": {"base": "Al", "second": "Zr", "second_percent": 21, "third": "Ge", "third_percent": 28, "fourth": null, "fourth_percent": 0}, "nominal_atomic_percent": {"Al": 18.58, "Ge": 10.2, "O": 63.57, "Zr": 7.65}, "method": "The learned potential PET-MAD-S 1.6 cooled 6 melts of about 98 atoms (starting temperature 3700 to 3900 K) at 80 to 86 K/ps, with its pressure corrected to DFT's, to 45% of their starting temperature, and then to 300 K in a few ps. r²SCAN+rVV10 then relaxed each glass's atoms and volume at 0 K. Springs kept the hot anions from pairing. So fast a quench leaves more disorder than a real glass has, and the composition may really crystallise or unmix. VASP then calculated the cells in r²SCAN+rVV10 at one k-point, without spin. A cell counts as relaxed if no force is over 0.15 eV/Å. A learned potential proposes how the ions follow a strain or a field, and directions in which it slides are pinned. That can leave one cell's modulus a fifth too high. The moduli are Voigt's averages, an upper bound. Neighbours are counted within 1.32 times the cation's usual distance to its three nearest anions, and their means are over the cations. The mean bond length averages each kind of bond's median. The formation energy is from the elements' crystals and molecules, whose runs had their own cutoff and k-meshes, with no correction. The electrons' responses are plain r²SCAN's. The spectrum is of independent electrons on a finer mesh, with the empty bands raised by HSE06's shift. Tauc's line is fitted where α is 30,000 to 200,000 per cm, and no gap is given where it ends well below the cells' lowest transitions. The index is at 633 nm, from ε∞ in a finite field, with that spectrum's dispersion.", "check_against_measurements": {"summary": "Against measurements on dense films and bulk glasses of oxides and oxynitrides, this method's mean error, and its root-mean-square error in a change, were: density 1% low and 5% (45 cases); Young's modulus 18% low and 21% (29 cases); index 1% high and 3% (34 cases); dielectric constant κ 3% low and 37% (76 cases); Tauc gap 13% low and 23% (31 cases, and 1 with no value). Over amorphous materials of all sorts, they were 1% high and 2% for 50 bond lengths, and 1% high and 13% for 53 coordination numbers. No formation energy or thermal conductivity was compared.", "properties": {"density": {"bar": "met", "least_change_taken_as_resolved": "12%"}, "Young's modulus": {"bar": "missed, with an error in a change of 21% (23% among films), against a bar of 11% and 64% for predicting no change", "least_change_taken_as_resolved": "26%"}, "refractive index": {"bar": "missed, with an error in a change of 4.1% among films, against a bar of 3.5% and 19% for predicting no change", "least_change_taken_as_resolved": "7%"}, "dielectric constant κ": {"bar": "missed, with an error in a change of 37% (45% among films), against a bar of 15% and 90% for predicting no change", "least_change_taken_as_resolved": "57%"}, "Tauc gap": {"bar": "missed, with an error in a change of 23%, against a bar of 9% and 39% for predicting no change", "least_change_taken_as_resolved": "26%"}, "mean bond length": {"bar": "missed, with an error in a change of 2.7% among films, against a bar of 2% and 22% for predicting no change", "least_change_taken_as_resolved": "4%"}, "mean coordination number": {"bar": "missed, with an error in a change of 13% (15% among films), against a bar of 10% and 69% for predicting no change", "least_change_taken_as_resolved": "17%"}}}, "density_g_per_cm3": {"mean": 4.118, "standard_error": 0.033, "cells": 6}, "youngs_modulus_gpa": {"mean": 126.979, "standard_error": 4.087, "cells": 6}, "refractive_index": {"mean": 1.815, "standard_error": 0.007, "cells": 4}, "static_dielectric_constant": {"mean": 10.674, "standard_error": 0.348, "cells": 4}, "tauc_gap_ev": {"mean": 5.202, "standard_error": 0.063, "cells": 4}, "mean_coordination": {"mean": 4.995, "standard_error": 0.028, "cells": 6}, "mean_bond_length_angstrom": {"mean": 1.896, "standard_error": 0.002, "cells": 6}, "formation_energy_ev_per_atom": {"mean": -2.852, "standard_error": 0.005, "cells": 6}, "reuss_lower_bound_on_youngs_modulus_gpa": 112.97, "neighbours": {"Al": {"O": {"number": 4.62, "median_distance_angstrom": 1.805}}, "Ge": {"O": {"number": 4.567, "median_distance_angstrom": 1.795}}, "O": {"Al": {"number": 1.341, "median_distance_angstrom": 1.805}, "Ge": {"number": 0.737, "median_distance_angstrom": 1.795}, "Zr": {"number": 0.782, "median_distance_angstrom": 2.147}}, "Zr": {"O": {"number": 6.467, "median_distance_angstrom": 2.147}}}, "spectrum": {"note": "Near and below the gap it includes the defect states that so fast a quench leaves.", "photon_energy_ev": [4.2, 4.7, 5.2, 5.7, 6.2, 6.7, 7.2, 7.7, 8.2], "epsilon_2": [0.0, 0.0, 0.023, 0.169, 0.589, 1.216, 1.899, 2.372, 2.59]}, "notes_on_the_results": {"remarks": ["HSE06's highest filled and lowest empty levels at Γ, which may be a defect's, lie 4.76, 5.20, 5.05, 5.08 eV apart in the cells. It puts the six levels on each side of the gap 1.23 eV further apart, on average, than r²SCAN does.", "Tauc's line is fitted to the cells' mean r²SCAN spectrum of independent electrons, raised by that much, where α is 30,000 to 200,000 cm⁻¹. α first reaches 10,000 cm⁻¹ at 5.45 eV and 100,000 cm⁻¹ at 6.30 eV.", "The cells' own indices are 1.799, 1.814, 1.815, 1.833, and those cells' mean density is 4.090 g/cm³."]}, "run_times": ["melt and quench on the learned potential PET-MAD-S 1.6 (with VASP's single points, to correct its pressure), 6 runs (96 to 99 atoms): 5,191 to 9,229 s each on 4 vCPUs (AMD EPYC).", "r²SCAN+rVV10 relaxation in VASP, 6 runs (96 to 99 atoms): 444 to 2,348 s each on 16 vCPUs (AMD EPYC).", "r²SCAN response to a field in VASP, 4 runs (96 to 99 atoms): 1,039 to 2,196 s each on 16 vCPUs (AMD EPYC, Intel Xeon).", "r²SCAN+rVV10 force constants in VASP, 4 runs (96 to 99 atoms): 866 to 1,300 s each on 16 vCPUs (AMD EPYC).", "r²SCAN+rVV10 elastic constants in VASP, 6 runs (96 to 99 atoms): 1,178 to 1,959 s each on 16 vCPUs (AMD EPYC, Intel Xeon).", "HSE06 levels in VASP, 4 runs (96 to 99 atoms): 134 to 249 s each on 16 vCPUs (AMD EPYC, Intel Xeon).", "r²SCAN optical spectrum in VASP, 4 runs (96 to 99 atoms): 664 to 1,166 s each on 16 vCPUs (AMD EPYC, Intel Xeon)."]}